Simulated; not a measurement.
{"material": "amorphous SiO₂/largely crystalline HfO₂ with an oxide layer of 50% Na and 50% Ti", "family": "dipole layers between amorphous silica and largely crystalline hafnia", "design": {"dopant": "Ti", "codopant": "Na", "share": 50}, "added_cations_1e14_per_cm2": {"Na": 3.63, "Ti": 3.63}, "method": "Learned potentials made this structure. NEP89 quenched the two films, and PET-MAD relaxed them, and then, with every mass set to 25 u, melted the middle of the stack at 5000 K, held it at 3200 K for 4.5 ps, cooled it to 1400 K in 9 ps and then to 100 K, and relaxed it. r²SCAN at 500 eV (PAW, Γ point, dipole correction) then relaxed it for up to 12 steps, towards 0.12 eV/Å. Atoms tagged 0 stayed where the potentials put them, and those tagged 2 moved as one body. The undoped stacks' and crystalline oxides' values were calculated beforehand in the DFT code, with the same PAW files. A threshold shift is the vacuum step of a blank, which is the same stack with a layer of HfO₂, less this stack's.", "check_against_measurements": "This method missed its check: for six elements, differences between mean shifts were 0.32 V off, where 0.25 was allowed and predicting no change gives 0.44. That supports a large change's direction, and not its size. The other quantities are unchecked. No measured shift was compared for Na. Measured with Ti alone, in other stacks: about +0.25 V for 1 nm of its oxide (Maeng et al., Applied Physics Letters 96, 082905, 2010).", "limits": "There is no silicon channel, gate metal or fixed charge, and the layer was put at the interface by hand. The potentials have no explicit long-range electrostatics. PET-MAD's energies favour large dipoles more than r²SCAN's do, so it probably exaggerates differences between layers. The slab's free faces can set its gap. The melt's height is fixed by an assumed volume for each oxide, which the added thickness mostly repeats.", "note": "This is one small glass. Its step scatters from glass to glass by 0.6 to 1.2 V, depending on the layer, so only the mean of many is a prediction. A state's shares are as the DFT code divides it among the atoms, and another division would give other shares.", "zero_of_the_shifts": "The blank only adds HfO₂ to HfO₂, which should shift nothing, yet its vacuum step lies 0.26 ± 0.05 V from that of the stack with no layer, for an unknown cause. So the zero of these shifts is unsure by about that much, and those from the blank were mostly more negative than the measured ones.", "threshold_shift_of_all_cells_V": {"mean": -0.97, "standard_error": 0.075, "cells": 127, "mean_from_the_stack_with_no_layer": -0.704}, "r2SCAN": {"vacuum_step_hafnia_less_silica_eV": -1.606, "slab_gap_eV": 3.173, "highest_filled_state_shares": {"Si": 0.04, "O": 0.94, "Hf": 0.0, "Na": 0.01, "Ti": 0.0}, "lowest_empty_state_shares": {"Si": 0.01, "O": 0.18, "Hf": 0.02, "Na": 0.0, "Ti": 0.79}, "threshold_shift_V": 0.078, "largest_force_left_eV_per_angstrom": 0.078, "dopants": {"Na": {"effective_coordination_number": 4.66, "oxygen_bond_angstrom": 2.438, "share_of_its_oxygens_on_Si": 0.44, "share_of_its_oxygens_on_Hf": 0.5}, "Ti": {"effective_coordination_number": 4.24, "oxygen_bond_angstrom": 1.861, "share_of_its_oxygens_on_Si": 0.33, "share_of_its_oxygens_on_Hf": 0.53}}, "Si_O_Si_bridges": 43, "oxygens_on_one_Si": 10, "O_O_bonds": 0}, "structure_from_the_learned_potentials": {"cell_angstrom": [10.5, 10.5, 29.0], "elements": "Si O O O O O O O O O Si O Si O O Si Si Si O O O O Si O O O O O Si O O Si O O O Si Si O O O O O O O O Si O Si O O Si Si Si O Si Si Si Si O O Si O O Si O O O Si O O Si O O O Hf Hf Hf O O Hf Hf O O O O Hf O O O Hf O O Hf O O O Hf O O Hf Hf Hf O Hf O O O O Hf O Hf O O O Hf Hf O O O O Hf O Hf O Hf O O O O Hf O O O O O O O Hf O O O O Hf Hf O O O Na O Ti O Ti O O Ti Na O O Na O Ti Na", "tags": "101111111000101100001001001001001111110001001000101111111000110011000111211211111111222211121212121221211221222221112122212122121222112111211222111111111111111111", "positions_angstrom": [[6.686, 4.22, 11.666], [1.604, 3.578, 8.842], [9.072, 1.537, 9.872], [10.142, 3.566, 10.836], [7.562, 5.507, 12.19], [8.205, 9.664, 10.045], [7.261, 0.094, 12.44], [5.959, 4.615, 10.275], [9.692, 1.57, 12.566], [5.848, 6.997, 9.204], [1.526, 3.075, 7.308], [8.261, 9.441, 5.577], [9.159, 2.325, 11.286], [1.726, 1.472, 7.243], [9.987, 6.599, 11.978], [0.958, 6.662, 11.271], [8.939, 3.014, 6.224], [4.393, 4.19, 7.25], [9.164, 0.213, 7.7], [5.529, 4.785, 6.192], [3.89, 0.712, 10.692], [5.599, 0.946, 6.406], [9.341, 0.075, 6.083], [1.357, 6.317, 15.539], [7.541, 5.536, 7.762], [2.897, 3.779, 6.645], [7.207, 2.101, 14.946], [0.413, 10.182, 5.821], [8.28, 0.438, 9.021], [2.008, 7.208, 12.378], [4.138, 5.215, 8.483], [7.196, 8.347, 6.21], [1.524, 5.216, 10.812], [7.701, 8.063, 12.064], [1.357, 10.436, 10.597], [0.892, 0.532, 16.545], [1.672, 9.113, 9.657], [3.611, 3.746, 14.549], [1.435, 9.415, 8.061], [3.192, 10.084, 6.173], [8.231, 4.339, 5.52], [5.028, 7.612, 18.576], [5.116, 2.912, 7.946], [6.744, 0.899, 8.736], [8.408, 6.687, 9.925], [7.1, 5.345, 6.202], [7.702, 2.66, 7.247], [7.386, 6.855, 8.706], [3.214, 8.744, 10.039], [7.171, 6.848, 5.522], [1.195, 3.666, 10.416], [4.942, 5.784, 9.774], [2.442, 0.914, 11.419], [7.666, 2.977, 11.532], [4.412, 9.85, 9.98], [8.437, 6.7, 11.535], [7.216, 9.448, 11.314], [1.708, 10.411, 6.804], [7.702, 8.119, 7.739], [9.097, 1.572, 5.432], [4.778, 4.682, 13.952], [5.49, 3.92, 12.712], [4.488, 10.1, 8.402], [6.295, 1.896, 7.544], [0.837, 7.782, 10.079], [2.57, 0.371, 12.954], [5.653, 8.899, 6.227], [4.717, 10.113, 6.793], [10.487, 3.394, 6.734], [2.012, 2.487, 11.227], [3.636, 7.14, 12.399], [4.126, 6.379, 11.027], [4.663, 5.96, 23.568], [10.143, 4.371, 18.583], [1.802, 4.186, 19.296], [6.102, 9.463, 22.041], [7.045, 3.743, 16.03], [1.074, 6.122, 19.935], [8.739, 6.436, 19.497], [3.122, 0.767, 19.493], [10.38, 7.676, 19.172], [7.176, 0.346, 17.393], [6.141, 2.679, 19.976], [6.311, 5.692, 19.895], [2.221, 5.962, 23.517], [0.851, 2.462, 22.036], [9.913, 9.462, 23.568], [4.987, 0.713, 21.75], [7.298, 8.099, 17.199], [3.151, 2.692, 16.101], [3.508, 9.429, 19.975], [10.236, 7.712, 21.753], [3.323, 7.539, 19.528], [4.988, 7.711, 21.755], [1.191, 1.846, 15.671], [10.237, 4.213, 21.752], [6.756, 0.828, 19.3], [2.221, 2.463, 23.509], [9.002, 4.355, 15.807], [8.767, 4.211, 23.145], [6.104, 2.462, 22.046], [5.06, 4.09, 18.943], [9.913, 5.962, 23.568], [6.945, 7.646, 19.171], [3.526, 5.408, 19.262], [4.987, 4.211, 21.754], [2.263, 0.71, 21.554], [3.422, 2.877, 19.351], [0.852, 5.963, 22.042], [2.221, 9.466, 23.515], [3.515, 4.21, 23.142], [7.472, 2.465, 23.524], [7.515, 4.208, 21.561], [5.652, 9.951, 14.606], [8.338, 4.402, 19.555], [0.076, 5.185, 16.72], [7.515, 0.717, 21.561], [0.933, 2.284, 19.91], [7.514, 7.712, 21.56], [4.662, 9.461, 23.565], [3.515, 0.71, 23.14], [7.166, 4.181, 18.0], [6.101, 5.961, 22.044], [3.681, 0.876, 15.49], [3.516, 7.71, 23.143], [7.472, 9.465, 23.515], [1.837, 4.069, 17.235], [2.265, 4.214, 21.555], [0.653, 9.509, 19.959], [8.766, 7.711, 23.144], [9.915, 2.461, 23.565], [10.236, 0.711, 21.75], [4.913, 3.416, 17.016], [8.436, 9.877, 15.091], [4.662, 2.459, 23.568], [6.44, 9.451, 19.973], [8.624, 1.948, 19.43], [10.205, 0.757, 19.276], [7.472, 5.963, 23.517], [4.865, 0.786, 18.616], [8.938, 9.232, 18.846], [2.264, 7.712, 21.559], [0.852, 9.462, 22.04], [8.767, 0.712, 23.144], [9.912, 0.594, 17.267], [10.198, 7.098, 17.276], [6.002, 5.038, 14.985], [9.876, 2.673, 14.427], [2.008, 7.886, 18.05], [7.178, 0.372, 14.259], [1.837, 0.616, 17.913], [8.34, 9.578, 16.988], [3.241, 8.624, 15.42], [4.181, 6.127, 13.565], [1.698, 7.934, 16.214], [0.223, 10.237, 13.32], [4.202, 8.567, 12.856], [5.744, 9.321, 10.677], [5.018, 9.55, 17.065], [0.837, 9.59, 15.78], [3.777, 9.96, 14.247], [6.073, 7.554, 14.313]]}, "structure_after_r2SCAN": {"cell_angstrom": [10.5, 10.5, 29.0], "elements": "Si O O O O O O O O O Si O Si O O Si Si Si O O O O Si O O O O O Si O O Si O O O Si Si O O O O O O O O Si O Si O O Si Si Si O Si Si Si Si O O Si O O Si O O O Si O O Si O O O Hf Hf Hf O O Hf Hf O O O O Hf O O O Hf O O Hf O O O Hf O O Hf Hf Hf O Hf O O O O Hf O Hf O O O Hf Hf O O O O Hf O Hf O Hf O O O O Hf O O O O O O O Hf O O O O Hf Hf O O O Na O Ti O Ti O O Ti Na O O Na O Ti Na", "tags": "101111111000101100001001001001001111110001001000101111111000110011000111211211111111222211121212121221211221222221112122212122121222112111211222111111111111111111", "positions_angstrom": [[6.665, 4.243, 11.646], [1.604, 3.578, 8.842], [9.058, 1.562, 9.84], [10.106, 3.602, 10.795], [7.524, 5.533, 12.196], [8.204, 9.66, 10.031], [7.199, 0.154, 12.339], [5.947, 4.638, 10.259], [9.667, 1.573, 12.505], [5.848, 6.997, 9.204], [1.526, 3.075, 7.308], [8.261, 9.441, 5.577], [9.134, 2.356, 11.247], [1.726, 1.472, 7.243], [9.948, 6.638, 12.001], [0.906, 6.692, 11.261], [8.939, 3.014, 6.224], [4.393, 4.19, 7.25], [9.164, 0.213, 7.7], [5.529, 4.785, 6.192], [3.838, 0.72, 10.681], [5.599, 0.946, 6.406], [9.341, 0.075, 6.083], [1.267, 6.374, 15.315], [7.541, 5.536, 7.762], [2.897, 3.779, 6.645], [7.18, 2.148, 14.806], [0.413, 10.182, 5.821], [8.28, 0.438, 9.021], [1.962, 7.266, 12.343], [4.138, 5.215, 8.483], [7.196, 8.347, 6.21], [1.475, 5.249, 10.803], [7.656, 8.093, 12.049], [1.298, 10.459, 10.56], [0.818, 0.558, 16.337], [1.626, 9.123, 9.65], [3.519, 3.802, 14.413], [1.435, 9.415, 8.061], [3.192, 10.084, 6.173], [8.231, 4.339, 5.52], [4.911, 7.589, 18.32], [5.116, 2.912, 7.946], [6.744, 0.899, 8.736], [8.4, 6.687, 9.932], [7.1, 5.345, 6.202], [7.702, 2.66, 7.247], [7.386, 6.855, 8.706], [3.165, 8.76, 10.038], [7.171, 6.848, 5.522], [1.164, 3.697, 10.403], [4.928, 5.799, 9.762], [2.375, 0.938, 11.378], [7.647, 3.005, 11.506], [4.369, 9.857, 9.974], [8.4, 6.726, 11.542], [7.174, 9.46, 11.268], [1.708, 10.411, 6.804], [7.702, 8.119, 7.739], [9.097, 1.572, 5.432], [4.705, 4.743, 13.863], [5.451, 3.94, 12.671], [4.488, 10.1, 8.402], [6.295, 1.896, 7.544], [0.772, 7.805, 10.067], [2.467, 0.383, 12.907], [5.653, 8.899, 6.227], [4.717, 10.113, 6.793], [10.487, 3.394, 6.734], [1.969, 2.514, 11.212], [3.59, 7.202, 12.326], [4.075, 6.417, 10.972], [4.547, 5.952, 23.328], [10.039, 4.391, 18.338], [1.678, 4.192, 19.059], [5.986, 9.455, 21.802], [6.983, 3.798, 15.849], [0.936, 6.119, 19.703], [8.616, 6.452, 19.254], [3.029, 0.749, 19.274], [10.266, 7.687, 18.945], [7.089, 0.36, 17.161], [6.017, 2.666, 19.746], [6.19, 5.692, 19.674], [2.105, 5.954, 23.277], [0.735, 2.454, 21.796], [9.797, 9.454, 23.328], [4.871, 0.705, 21.51], [7.202, 8.106, 16.98], [3.076, 2.741, 15.957], [3.437, 9.418, 19.768], [10.12, 7.704, 21.514], [3.219, 7.536, 19.295], [4.872, 7.703, 21.515], [1.109, 1.903, 15.516], [10.121, 4.205, 21.512], [6.647, 0.825, 19.06], [2.105, 2.454, 23.27], [8.911, 4.436, 15.589], [8.651, 4.202, 22.905], [5.988, 2.454, 21.807], [4.953, 4.102, 18.74], [9.797, 5.953, 23.328], [6.815, 7.638, 18.936], [3.411, 5.411, 19.069], [4.871, 4.203, 21.514], [2.147, 0.702, 21.315], [3.296, 2.873, 19.073], [0.736, 5.955, 21.802], [2.105, 9.458, 23.275], [3.399, 4.202, 22.903], [7.356, 2.457, 23.284], [7.399, 4.199, 21.321], [5.586, 10.019, 14.511], [8.258, 4.406, 19.332], [-0.016, 5.251, 16.483], [7.399, 0.709, 21.321], [0.807, 2.293, 19.678], [7.398, 7.704, 21.32], [4.546, 9.453, 23.326], [3.399, 0.702, 22.9], [7.08, 4.192, 17.806], [5.985, 5.953, 21.804], [3.598, 0.918, 15.375], [3.4, 7.702, 22.904], [7.356, 9.457, 23.275], [1.742, 4.142, 17.011], [2.149, 4.205, 21.316], [0.561, 9.507, 19.735], [8.65, 7.703, 22.904], [9.799, 2.452, 23.325], [10.12, 0.703, 21.51], [4.839, 3.445, 16.824], [8.384, 9.874, 14.9], [4.546, 2.451, 23.329], [6.331, 9.446, 19.728], [8.514, 1.946, 19.19], [10.098, 0.75, 19.045], [7.356, 5.955, 23.277], [4.76, 0.791, 18.385], [8.85, 9.274, 18.631], [2.148, 7.703, 21.32], [0.736, 9.454, 21.8], [8.651, 0.703, 22.905], [9.823, 0.603, 17.033], [10.074, 7.142, 17.051], [5.913, 5.126, 14.903], [9.777, 2.658, 14.354], [1.89, 7.885, 17.844], [7.109, 0.415, 14.146], [1.728, 0.596, 17.721], [8.25, 9.581, 16.773], [3.214, 8.649, 15.32], [4.129, 6.193, 13.489], [1.636, 7.974, 16.002], [0.104, 10.192, 13.211], [4.156, 8.632, 12.77], [5.71, 9.313, 10.639], [4.918, 9.566, 16.874], [0.788, 9.633, 15.541], [3.708, 10.01, 14.139], [6.008, 7.599, 14.31]]}, "run_times": ["melt and quench of 2 cells with the learned potential PET-MAD, 64 runs (162 atoms): 1,758 to 5,861 s each on 4 vCPUs (AMD EPYC, Intel Xeon).", "r²SCAN relaxation, 127 runs (162 atoms): 90 to 885 s each on 16 vCPUs (AMD EPYC, Intel Xeon).", "HSE06 single point, 4 runs (162 atoms): 445 to 780 s each on 16 vCPUs (AMD EPYC, Intel Xeon)."]}